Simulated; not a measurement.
{"formula": "Cr5Si3", "space_group": "I4/mcm", "property": "relaxed structure and ground state", "method": {"name": "LAK", "program": "VASP 6.6.1", "in_general": "The crystal is relaxed with density functional theory in VASP, a plane-wave PAW code, using LAK, a meta-GGA functional, with spin. DFT starts from a learned potential's guess (PET-MAD or PET-OMat) where that lies near the starting structure, and from the starting structure too where the guess goes far. A few collinear magnetic orders are tried wherever a moment survives, and the relaxation keeps the starting symmetry unless such an order lowers it. All this is at 0 K, for perfectly ordered crystals, without zero-point energy, spin–orbit coupling, a Hubbard U or long-range dispersion forces. VASP gives the energies, forces and stresses, and our own optimiser moves the atoms and the cell, with the stress corrected for the finite cutoff."}, "structure": {"cell": {"a": 9.346, "c": 4.719}, "sites": [["Cr", "4b", 0, 0.5, 0.25], ["Cr", "16k", 0.0762, 0.2232, 0], ["Si", "4a", 0, 0, 0.25], ["Si", "8h", 0.1673, 0.6673, 0]], "relaxed_in": "LAK", "starting_structure": "a measured one from the Crystallography Open Database", "before_relaxation": {"space_group": "I4/mcm", "cell": {"a": 9.17, "c": 4.636}, "sites": [["Cr", "4b", 0, 0.5, 0.25], ["Cr", "16k", 0.075, 0.224, 0], ["Si", "4a", 0, 0, 0.25], ["Si", "8h", 0.165, 0.665, 0]]}}, "values": {"volume_Å3_per_atom": 12.88, "density_g_per_cm3": 5.55, "formation_energy_eV_per_atom": -0.066, "band_gap_eV": 0.0, "magnetic_order": "antiferromagnetic", "net_spin_moment_μB_per_formula_unit": 0.0, "largest_atomic_spin_moment_μB": 2.62}, "measured": ["Measured at an unlisted temperature: a = 9.170 Å and c = 4.636 Å (Dauben et al., Journal of Physical Chemistry 60, 443, 1956; COD 1527284). The relaxed volume is 5.7% larger. In the measured cell, the relaxed fractional coordinates put every atom within 0.03 Å of its measured place."], "notes_on_the_results": {"notes": ["Relaxed Cr₅Si₃: space group I4/mcm, 16 atoms in the primitive cell, 12.88 Å³ per atom, 5.55 g/cm³", "Neighbours: Cr1 has 10 Cr (2 at 2.36 and 8 at 2.93 Å) and 4 Si at 2.51 Å. Cr2 has 6 Si (1 at 2.45, 3 at 2.50 and 2 at 2.71 Å) and 9 Cr at 2.65 to 3.12 Å. Si1 has 2 Si at 2.36 Å and 8 Cr at 2.50 Å. Si2 has 10 Cr at 2.45 to 2.71 Å.", "Formation energy: −0.066 eV per atom, from antiferromagnetic bcc Cr (space group Im-3m) and Si (space group Fd-3m).", "Magnetism: undecided, since the lowest states are too close to rank with confidence. One has a net moment of 1.5 μB per formula unit, and the results here are for another, which is antiferromagnetic, with no net moment. Spins are opposed in all of the Cr1–Cr1 pairs at 2.36 Å and in all of the Cr2–Cr2 pairs at 2.65 Å. The moments within atomic spheres, whose radii are about 0.4 of each atom's shortest bond and so grow with it, are Cr1 ±2.38, Cr2 −2.62 to 2.62 μB.", "This is the lowest state found from 79 collinear starts (three more did not converge). On the structure relaxed from parallel spins, rougher runs with fewer k-points give the states these energies in meV per magnetic atom, by the share of pairs that are opposed: all of Cr2–Cr2 at 2.65 Å, all at 4.65 Å and 3/5 at 4.68 Å, −85; all of Cr1–Cr1 at 2.35 Å, half of Cr2–Cr2 at 2.65 Å, all at 4.65 Å and half at 4.68 Å, −83; all of Cr1–Cr1 at 2.35 Å, all of Cr2–Cr2 at 2.65 Å, all at 4.65 Å and 3/5 at 4.68 Å, −79; parallel (1.8 μB on only 4/5 of the Cr), 0. The order that ends lowest has all of Cr1–Cr1 at 2.35 Å, all of Cr2–Cr2 at 2.65 Å, all at 4.65 Å and 4/7 at 4.68 Å opposed. With each relaxed and with the full k-points, this state lies 121 meV per magnetic atom below parallel spins. The order that is lowest in the list ends 0.7 meV per magnetic atom above this one. The list leaves out further states, from −78 up. The atoms that count as magnetic here are 4/5 of the Cr.", "This order strains the crystal by up to 0.5% and shifts atoms by up to 0.06 Å, which is averaged out in the structure above.", "Band gap (LAK): none, so it is a metal. The density of states at the Fermi level, averaged over about 0.1 eV, is 0.36 per eV per atom."]}, "run_times": {"this_calculation": ["VASP, LAK single point, 8 runs (16 atoms, light settings): from 7.1 min (24 k-points, spin-polarised) to 4.6 h (160 k-points, spin-polarised) on 4 vCPUs, summing to 10 h.", "VASP, LAK single point, 77 runs (spin-polarised): from 4.8 min (16 atoms, 160 k-points, light settings) to 4.7 h (32 atoms, 80 k-points, light settings) on 16 vCPUs, summing to 65 h.", "VASP, LAK single point, 2 runs (16 atoms, spin-polarised): 16 min (288 k-points) and 27 min (270 k-points) on 32 vCPUs.", "The learned potential PET-OMat, finite-difference Hessian to precondition DFT's relaxation, 14 runs (16 atoms): 8 to 14 s each on 4 vCPUs, summing to 2.7 min.", "VASP, LAK relaxation, 6 runs (16 atoms, spin-polarised): from 25 min (81 k-points, 5 steps) to 89 min (108 k-points, 10 steps) on 16 vCPUs, summing to 5.8 h.", "VASP, LAK relaxation, 8 runs (16 atoms, spin-polarised): from 20 min (144 k-points, 4 steps) to 1.9 h (160 k-points, 11 steps) on 32 vCPUs, summing to 6.5 h.", "VASP, LAK single point, with its SCF unconverged, 8 runs (16 atoms, 160 k-points, spin-polarised, light settings): 1.9 to 4.7 h each on 16 vCPUs (AMD EPYC), summing to 25 h.", "VASP, check of an input that wasn't run, unfinished, 5 runs: 2 to 4 s each on 16 vCPUs, summing to 13 s.", "VASP, LAK single point with band energies (16 atoms, 288 k-points, bands at 338 k-points, spin-polarised): 55 min on 32 vCPUs (AMD EPYC).", "Together these used 1835 vCPU-hours."]}}